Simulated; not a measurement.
{"formula": "Ta14WIr", "space_group": "Cmmm", "property": "Mössbauer parameters", "of": {"nucleus": "193Ir"}, "method": {"name": "r²SCAN", "program": "dft", "known_error": "These runs use's own PAW data, which differ from the ground state's."}, "notes": ["Spin–orbit coupling is left out, which can move the gradients at and beside Ta, W and Ir. In our tests it moved some heavy elements' by next to nothing, and Bi's in Bi₂Se₃ by over half.", "Where the asymmetry is near 1, the signs and Vzz's axis say little."], "structure": {"cell": {"a": 6.515, "b": 9.294, "c": 9.27}, "sites": [["Ta", "2a", 0, 0, 0], ["Ta", "2b", 0.5, 0, 0], ["Ta", "4e", 0.25, 0.25, 0], ["Ta", "4f", 0.25, 0.25, 0.5], ["Ta", "8n", 0, 0.2505, 0.249], ["Ta", "8o", 0.2518, 0, 0.2577], ["W", "2c", 0.5, 0, 0.5], ["Ir", "2d", 0, 0, 0.5]], "relaxed_in": "r²SCAN", "starting_structure": "a calculated one from the Alexandria database"}, "values": {"sites": {"Ir": {"isomer_shift_mm_per_s": 1.18, "quadrupole_splitting_mm_per_s": 0.74, "Vzz_1e21_V_per_m2": 4.24, "asymmetry": 0.93, "Vzz_axis": "along a"}}}, "ground_state": {"method": "r²SCAN", "program": "dft", "energy_above_hull_meV_per_atom": 23, "magnetic_order": "none"}, "notes_on_the_results": {"notes": ["The parameters are for atoms at rest. Velocities are for the γ ray of 73 keV. The splitting has the sign of eQVzz, for the ground level's tabulated quadrupole moment Q of +751 mb (Stone, IAEA, INDC(NDS)-0833, 2021).", "At Ir, a coarser mesh of k-points changes the quadrupole splitting by 0.10 mm/s.", "By Löwdin's projections in the DFT code, Ir's d orbitals hold 7.81 electrons, and dxy + dx²−y² − (dxz + dyz)/2 − dz² is +0.03, with z along the axis of Vzz. These counts move charge from anions to cations, so they compare only between sites with like neighbours, and to about 0.03 electron. A positive imbalance makes Vzz more positive, but uneven p orbitals, which aren't counted, often outweigh it.", "The isomer shift is against Ir metal, from the density at the nucleus by a straight line that is fitted to the measured shifts of 7 sites. So few sites make the known error itself unsure, and five of them are complex ions, which we calculated in salts of our own choice."]}, "run_times": {"this_property": ["r²SCAN single point with electric field gradients (16 atoms, 847 k-points): 4.4 min on 4 vCPUs (Intel Xeon).", "r²SCAN single point with electric field gradients on a coarser k-mesh as a check (16 atoms, 360 k-points): 4.8 min on 4 vCPUs (Intel Xeon).", "r²SCAN single point (16 atoms, 800 k-points): 68 s on 16 vCPUs (Intel Xeon).", "Together these used 55 vCPU-minutes."]}}